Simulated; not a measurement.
{"formula": "W2C", "space_group": "Pbcn", "property": "dilute substitutional solute", "of": {"solute": "Mg", "on_the_site_of": "W"}, "method": {"name": "r²SCAN supercell, relaxed in a fixed cell and corrected for its strain", "program": "dft", "known_error": "In pure non-magnetic metals, plain r²SCAN missed 22 measured heats of solution by 0.13 eV on average and up to 0.5, 32 changes of volume by 0.6 Å³ and up to 3.8, with transition metals' the worst, and 18 bindings with a vacancy by 0.07 eV and up to 0.2, and all three heats at saturation were 0.3 to 0.7 eV too high; no compound was checked."}, "notes": ["One atom of Mg took the place of one of W in a supercell of 48 atoms that repeats every 9.3 Å, and the atoms were relaxed in the fixed cell.", "No site between the atoms was calculated. Each relaxation kept its starting symmetry, so a lower form with less would have been missed. Zero-point motion and the entropy of vibrations are left out.", "The values leave out spin–orbit coupling."], "structure": {"cell": {"a": 4.716, "b": 6.079, "c": 5.207}, "sites": [["W", "8d", 0.244, 0.1232, 0.0811], ["C", "4c", 0, 0.3788, 0.25]], "relaxed_in": "r²SCAN", "starting_structure": "a calculated one from the Materials Project"}, "values": {"replaces": "W", "heat_of_solution_from_its_element_eV": 0.2, "chemical_potential_of_the_replaced_atom_for_that_heat_from_its_element_eV": 0.0, "heat_of_solution_at_saturation_eV": 0.2, "change_of_volume_Å3_per_solute_atom": 0.8}, "ground_state": {"method": "r²SCAN", "program": "dft", "energy_above_hull_meV_per_atom": 110, "magnetic_order": "none"}, "notes_on_the_results": {"notes": ["Its heat of solution on W is 0.20 eV, counted from hcp Mg (space group P6_3/mmc). That is for the growth of the host that favours the solute most, with a chemical potential, counted from the element at 0 K, of 0.00 eV for W, in equilibrium with solid WC from the Materials Project. None of the compounds of Mg that were calculated would form first in that growth, so the heat at saturation is the same. The higher that is, the less dissolves there. The other elements' sites weren't calculated, and may be cheaper. The host lies 110 meV per atom above its competing phases, which set the chemical potentials. Its own atoms' are on average that much higher, and one element's may be several times that, which would shift the heats.", "Relaxing moves the nearest atoms: 3 C by 0.03 Å outwards on average. By the cell's stress and the host's bulk modulus, each atom of Mg would swell the crystal by 0.8 Å³, or 7% of a mean atom's volume. No moment was put on the solute."]}, "run_times": {"this_property": ["Choice of a supercell: 2 s on 16 vCPUs (AMD EPYC).", "r²SCAN single point, 5 runs: from 10 s (12 atoms, 1,024 k-points) to 4.0 min (48 atoms, 256 k-points) on 16 vCPUs (AMD EPYC), summing to 6.0 min.", "r²SCAN relaxation in a fixed cell, 2 runs (48 atoms, 3×3×3 k-mesh): 43 s (4 steps) and 52 s (5 steps) on 16 vCPUs (AMD EPYC).", "Together these used 2.0 vCPU-hours.", "Its runs, timed or not, include those on the perfect crystal, but not any shared ones behind its elements' energies and its competing phases."]}}